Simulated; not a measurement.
{"formula": "SnMoF6", "space_group": "C2/m", "property": "a calculation that gave no result", "of": {"calculation": "magnetocrystalline anisotropy", "settings": {"functional": "r2SCAN", "self-consistent": false}}, "method": {"name": "magnetocrystalline anisotropy, for the crystal as relaxed in r²SCAN+U (U = 2.7 eV on Mo)", "program": "dft"}, "notes": ["The remaining notes are on the crystal's structure and ground state.", "The gap in r²SCAN+U may be too narrow, but a U on Mo or W can also open a gap in a crystal that is really a metal.", "r²SCAN+U can choose the wrong magnetic order, or give one to a crystal that really has none.", "With a U, an order of the d orbitals can distort a crystal far more than it really does."], "caution": "The crystal's structure or ground state is in some doubt; see the notes after the results.", "structure": {"cell": {"a": 10.063, "b": 6.146, "c": 5.895, "beta": 124.87}, "sites": [["Sn", "2a", 0, 0, 0], ["Mo", "2d", 0, 0.5, 0.5], ["F", "4i", 0.2717, 0, 0.1553], ["F", "8j", 0.0593, 0.2761, 0.3397]], "relaxed_in": "r²SCAN+U (U = 2.7 eV on Mo)", "starting_structure": "a calculated one, made by putting other elements into a structure from the Materials Project or the Crystallography Open Database and relaxing it with the learned potential PET-OMat"}, "ground_state": {"method": "r²SCAN+U", "program": "dft", "energy_above_hull_meV_per_atom": 144, "magnetic_order": "ferromagnetic", "kind_of_order_is_decided_in_this_method": false}, "notes_on_the_results": {"notes": ["The anisotropy is not settled, since second variation couldn't be solved, and self-consistent runs alone aren't made for an order of so low a symmetry. The finest k-mesh has 105 points, with a smearing of 0.05 eV.", "The remaining notes are on the crystal's structure and ground state.", "The crystal's relaxation moved far from the starting structure.", "The crystal's relaxation began in space group Fm-3m with 8 atoms in the primitive cell, and didn't keep that symmetry.", "The magnetic order is undecided, since the lowest states are too close to rank with confidence.", "The gap depends on the order: in r²SCAN+U and on the same k-points, another state, with opposed spins and no net moment, has a gap that is 0.13 eV wider."]}, "run_times": {"this_calculation": ["r²SCAN single point with force-theorem magnetic anisotropy, stopped by an error (8 atoms, 4×4×4 k-mesh, spin-polarised): 12 s on 16 vCPUs (AMD EPYC).", "r²SCAN single point, 2 runs (8 atoms, spin-polarised): 23 s (4×4×4 k-mesh) and 26 s (105 k-points) on 4 vCPUs (AMD EPYC).", "pymatgen, Ewald sums of magnetic dipoles: 1 s on 4 vCPUs (Intel Xeon).", "Together these used 6.5 vCPU-minutes."]}}